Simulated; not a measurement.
{"formula": "NdCl3·6H2O", "space_group": "P2/c", "property": "band gap", "method": {"name": "HSE06, without phonons or spin–orbit coupling", "program": "our DFT code", "known_error": "In our tests on crystals of molecules or rare-gas atoms, HSE06's gap was 2 to 4.6 eV narrower than our G₀W₀'s and 3.8 narrower than one measured band gap, though 0.3 above one edge of absorption."}, "notes": ["HSE06's band edges were sought on its k-mesh, at points where the ground state's bands lie at or near their edges, and where its own levels pointed to a narrower gap. So a place that symmetry doesn't fix is usually taken from those bands, and is only rough.", "Real 4f levels can lie within the gap, and absorb light below it.", "Coordinates of k are in the reciprocal axes of the conventional cell.", "The remaining notes are on the crystal's structure and ground state.", "Nd is calculated as trivalent, with its 4f electrons held in the core, so their moment and levels are left out. Its PAW file is pslibrary's, regenerated with an added f projector that was set by agreement with VASP."], "structure": {"cell": {"a": 7.934, "b": 6.482, "c": 12.067, "beta": 127.47}, "sites": [["Nd", "2e", 0, 0.1491, 0.25], ["O", "4g", 0.0564, 0.4236, 0.1387], ["O", "4g", 0.273, 0.0448, 0.2229], ["O", "4g", 0.338, 0.3076, 0.441], ["H", "4g", 0.0298, 0.4505, 0.8931], ["H", "4g", 0.1992, 0.4697, 0.176], ["H", "4g", 0.2584, 0.0899, 0.1399], ["H", "4g", 0.3342, 0.093, 0.7428], ["H", "4g", 0.3767, 0.3472, 0.5319], ["H", "4g", 0.4704, 0.2589, 0.4608], ["Cl", "2f", 0.5, 0.6175, 0.25], ["Cl", "4g", 0.2065, 0.1734, 0.9489]], "relaxed_in": "r²SCAN+rVV10", "starting_structure": "a measured one from the Crystallography Open Database"}, "values": {"band_gap_eV": 7.02, "gap_type": "indirect, but nearly direct", "valence_top_at": "near k = (0.42, 0, −0.34)", "conduction_bottom_at": "Γ", "least_direct_gap_eV": 7.04, "least_direct_gap_at": "Γ"}, "ground_state": {"method": "r²SCAN+rVV10", "program": "our DFT code", "energy_above_hull_meV_per_atom": 0, "band_gap_eV": 6.02, "magnetic_order_without_4f_moments": "none"}, "run_times": {"this_property": ["Our DFT code, HSE06 single point with band energies (44 atoms, 12 k-points, bands at 7 k-points): 3.4 min on 16 vCPUs (AMD EPYC)."]}}